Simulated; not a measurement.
{"series": "GaN with n Mg on cation sites and n Ti on cation sites, in a cell of 48 formula units, as a film at +2% strain", "what_changes": "the number n", "about": "These values are gathered from the members' own records, and the series may have further members that aren't given here. A pair of members is compared in the methods that have both. The methods disagree on it if two put it in opposite orders, each by more than any stated margin, and it's otherwise too close to tell if one is within that margin. Signs are counted likewise. A percentage is null where the mean size is within the margin. Agreement between methods doesn't show that they're right.", "quantities": [{"quantity": "the wurtzite phase's gap, in eV", "methods_and_checks": ["DFT, from structures that the learned potential PET-MAD proposed. Each semilocal functional has its own relaxations, and any other method is a single point on those of r²SCAN+rVV10. A film is a bulk cell, strained from its own composition's stress-free wurtzite phase. The gap counts a defect's level. The nearest checks against measurements follow. The HSE06 gap, against AlScN, AlBN, AlYN and ZnMgO films: 12% off on 13 values (mark 10%); the changes are 39% off; 7 of 8 go the right way. This missed our marks."], "members": [{"member": "n = 0 (Ga48N48)", "r²SCAN+rVV10": 2.12, "r²SCAN": 2.11, "PBEsol": 1.66, "LDA": 1.9, "HSE06": 3.0, "G₀W₀@r²SCAN": 3.29}, {"member": "n = 4 (Ga40Mg4Ti4N48)", "r²SCAN+rVV10": 2.11, "r²SCAN": 2.12, "PBEsol": 1.8, "LDA": 1.79, "HSE06": 3.0}, {"member": "n = 8 (Ga32Mg8Ti8N48)", "r²SCAN+rVV10": 1.92, "r²SCAN": 1.93, "PBEsol": 1.64, "LDA": 1.61, "HSE06": 2.82}], "agreement": {"margin": 0.03, "all methods": {"on_each_member's_sign": {"agree": 3, "disagree": 0}, "on_each_pair's_order": {"agree": 1, "disagree": 1, "too_close_to_tell": 1}}, "r²SCAN against r²SCAN+rVV10": {"on_each_member's_sign": {"agree": 3, "disagree": 0}, "on_each_pair's_order": {"agree": 2, "disagree": 0, "too_close_to_tell": 1}, "mean_difference": 0.00333, "mean_absolute_difference_as_percent_of_the_mean_size": 0.5, "mean_absolute_difference_in_changes_between_members_as_percent_of_their_mean_size": 10.0}, "PBEsol against r²SCAN+rVV10": {"on_each_member's_sign": {"agree": 3, "disagree": 0}, "on_each_pair's_order": {"agree": 1, "disagree": 0, "too_close_to_tell": 2}, "mean_difference": -0.35, "mean_absolute_difference_as_percent_of_the_mean_size": 17.1, "mean_absolute_difference_in_changes_between_members_as_percent_of_their_mean_size": 90.0}, "LDA against r²SCAN+rVV10": {"on_each_member's_sign": {"agree": 3, "disagree": 0}, "on_each_pair's_order": {"agree": 2, "disagree": 0, "too_close_to_tell": 1}, "mean_difference": -0.283, "mean_absolute_difference_as_percent_of_the_mean_size": 13.8, "mean_absolute_difference_in_changes_between_members_as_percent_of_their_mean_size": 50.0}, "HSE06 against r²SCAN+rVV10": {"on_each_member's_sign": {"agree": 3, "disagree": 0}, "on_each_pair's_order": {"agree": 2, "disagree": 0, "too_close_to_tell": 1}, "mean_difference": 0.89, "mean_absolute_difference_as_percent_of_the_mean_size": 43.4, "mean_absolute_difference_in_changes_between_members_as_percent_of_their_mean_size": 10.0}}}, {"quantity": "the barrier to uniform reversal by the layered hexagonal structure, in meV per formula unit", "methods_and_checks": ["DFT, from structures that the learned potential PET-MAD proposed. Each semilocal functional has its own relaxations, and any other method is a single point on those of r²SCAN+rVV10. A film is a bulk cell, strained from its own composition's stress-free wurtzite phase. A barrier is its top over the starting state, so it leaves out the larger climb from any lower structure on the way. Barriers have no measured values. The nearest checks against measurements follow, for r²SCAN+rVV10. The steepest slope of a uniform reversal's energy against its polarisation, in stress-free cells, against alloy films' coercive fields: 4.0 times as large on 9 values (mark 50%). This missed our marks. In clamped AlScN it's 6 times. Films switch by nuclei and moving walls. That slope's relative changes, against those of coercive fields: the changes are 39% off; 12 of 14 go the right way. This met our marks."], "members": [{"member": "n = 0 (Ga48N48)", "r²SCAN+rVV10": 486.6, "r²SCAN": 486.4, "PBEsol": 464.2, "LDA": 485.2, "HSE06": 491.6, "RPA@r²SCAN": 494.3}, {"member": "n = 4 (Ga40Mg4Ti4N48)", "r²SCAN+rVV10": 355.2, "r²SCAN": 359.7, "PBEsol": 335.9, "LDA": 348.0, "HSE06": 365.1}, {"member": "n = 8 (Ga32Mg8Ti8N48)", "r²SCAN+rVV10": 266.7, "r²SCAN": 274.0, "PBEsol": 250.0, "LDA": 254.7, "HSE06": 279.7}], "agreement": {"margin": 2.0, "all methods": {"on_each_member's_sign": {"agree": 3, "disagree": 0}, "on_each_pair's_order": {"agree": 3, "disagree": 0}}, "r²SCAN against r²SCAN+rVV10": {"on_each_member's_sign": {"agree": 3, "disagree": 0}, "on_each_pair's_order": {"agree": 3, "disagree": 0}, "mean_difference": 3.87, "mean_absolute_difference_as_percent_of_the_mean_size": 1.1, "mean_absolute_difference_in_changes_between_members_as_percent_of_their_mean_size": 3.4}, "PBEsol against r²SCAN+rVV10": {"on_each_member's_sign": {"agree": 3, "disagree": 0}, "on_each_pair's_order": {"agree": 3, "disagree": 0}, "mean_difference": -19.5, "mean_absolute_difference_as_percent_of_the_mean_size": 5.3, "mean_absolute_difference_in_changes_between_members_as_percent_of_their_mean_size": 2.6}, "LDA against r²SCAN+rVV10": {"on_each_member's_sign": {"agree": 3, "disagree": 0}, "on_each_pair's_order": {"agree": 3, "disagree": 0}, "mean_difference": -6.87, "mean_absolute_difference_as_percent_of_the_mean_size": 1.9, "mean_absolute_difference_in_changes_between_members_as_percent_of_their_mean_size": 4.8}, "HSE06 against r²SCAN+rVV10": {"on_each_member's_sign": {"agree": 3, "disagree": 0}, "on_each_pair's_order": {"agree": 3, "disagree": 0}, "mean_difference": 9.3, "mean_absolute_difference_as_percent_of_the_mean_size": 2.5, "mean_absolute_difference_in_changes_between_members_as_percent_of_their_mean_size": 3.6}}}, {"quantity": "the barrier on the lowest free path found, in meV per formula unit", "methods_and_checks": ["DFT, from structures that the learned potential PET-MAD proposed. Each semilocal functional has its own relaxations, and any other method is a single point on those of r²SCAN+rVV10. A film is a bulk cell, strained from its own composition's stress-free wurtzite phase. A barrier is its top over the starting state, so it leaves out the larger climb from any lower structure on the way. On a free path the rows of atoms needn't reverse in step, so its barrier depends on the cell's size. The main method is r²SCAN+rVV10. The other methods have only the saddle that is highest in the main one. Barriers have no measured values. The nearest checks against measurements follow, for r²SCAN+rVV10. The steepest slope of a uniform reversal's energy against its polarisation, in stress-free cells, against alloy films' coercive fields: 4.0 times as large on 9 values (mark 50%). This missed our marks. In clamped AlScN it's 6 times. Films switch by nuclei and moving walls. That slope's relative changes, against those of coercive fields: the changes are 39% off; 12 of 14 go the right way. This met our marks."], "members": [{"member": "n = 0 (Ga48N48)", "r²SCAN+rVV10": 114.9, "r²SCAN": 109.5, "PBEsol": 107.8, "LDA": 115.0, "HSE06": 108.0}, {"member": "n = 4 (Ga40Mg4Ti4N48)", "r²SCAN+rVV10": 92.8, "r²SCAN": 88.4, "PBEsol": 86.7, "LDA": 92.1, "HSE06": 86.6}, {"member": "n = 8 (Ga32Mg8Ti8N48)", "r²SCAN+rVV10": 76.5, "r²SCAN": 72.6, "PBEsol": 71.1, "LDA": 75.7, "HSE06": 70.6}], "agreement": {"margin": 2.0, "all methods": {"on_each_member's_sign": {"agree": 3, "disagree": 0}, "on_each_pair's_order": {"agree": 3, "disagree": 0}}, "r²SCAN against r²SCAN+rVV10": {"on_each_member's_sign": {"agree": 3, "disagree": 0}, "on_each_pair's_order": {"agree": 3, "disagree": 0}, "mean_difference": -4.57, "mean_absolute_difference_as_percent_of_the_mean_size": 4.8, "mean_absolute_difference_in_changes_between_members_as_percent_of_their_mean_size": 3.9}, "PBEsol against r²SCAN+rVV10": {"on_each_member's_sign": {"agree": 3, "disagree": 0}, "on_each_pair's_order": {"agree": 3, "disagree": 0}, "mean_difference": -6.2, "mean_absolute_difference_as_percent_of_the_mean_size": 6.5, "mean_absolute_difference_in_changes_between_members_as_percent_of_their_mean_size": 4.4}, "LDA against r²SCAN+rVV10": {"on_each_member's_sign": {"agree": 3, "disagree": 0}, "on_each_pair's_order": {"agree": 3, "disagree": 0}, "mean_difference": -0.467, "mean_absolute_difference_as_percent_of_the_mean_size": 0.6, "mean_absolute_difference_in_changes_between_members_as_percent_of_their_mean_size": 2.3}, "HSE06 against r²SCAN+rVV10": {"on_each_member's_sign": {"agree": 3, "disagree": 0}, "on_each_pair's_order": {"agree": 3, "disagree": 0}, "mean_difference": -6.33, "mean_absolute_difference_as_percent_of_the_mean_size": 6.7, "mean_absolute_difference_in_changes_between_members_as_percent_of_their_mean_size": 2.6}}}, {"quantity": "the polarisation that reverses by the layered hexagonal structure, in μC/cm²", "methods_and_checks": ["DFT, from structures that the learned potential PET-MAD proposed. Each semilocal functional has its own relaxations, and any other method is a single point on those of r²SCAN+rVV10. A film is a bulk cell, strained from its own composition's stress-free wurtzite phase. The nearest checks against measurements follow, for r²SCAN+rVV10. The polarisation, against the remanent one of AlScN, AlBN, AlYN, AlGdN, GaScN and ZnMgO films: 7% off on 15 values (mark 10%); the changes are 37% off; 6 of 6 go the right way. This met our marks."], "members": [{"member": "n = 0 (Ga48N48)", "r²SCAN+rVV10": 126.8, "r²SCAN": 126.2, "PBEsol": 126.3, "LDA": 128.9}, {"member": "n = 4 (Ga40Mg4Ti4N48)", "r²SCAN+rVV10": 123.0, "r²SCAN": 122.8, "PBEsol": 122.7, "LDA": 124.9}, {"member": "n = 8 (Ga32Mg8Ti8N48)", "r²SCAN+rVV10": 118.8, "r²SCAN": 118.8, "PBEsol": 118.6, "LDA": 120.5}], "agreement": {"margin": 0.3, "all methods": {"on_each_member's_sign": {"agree": 3, "disagree": 0}, "on_each_pair's_order": {"agree": 3, "disagree": 0}}, "r²SCAN against r²SCAN+rVV10": {"on_each_member's_sign": {"agree": 3, "disagree": 0}, "on_each_pair's_order": {"agree": 3, "disagree": 0}, "mean_difference": -0.267, "mean_absolute_difference_as_percent_of_the_mean_size": 0.2, "mean_absolute_difference_in_changes_between_members_as_percent_of_their_mean_size": 7.5}, "PBEsol against r²SCAN+rVV10": {"on_each_member's_sign": {"agree": 3, "disagree": 0}, "on_each_pair's_order": {"agree": 3, "disagree": 0}, "mean_difference": -0.333, "mean_absolute_difference_as_percent_of_the_mean_size": 0.3, "mean_absolute_difference_in_changes_between_members_as_percent_of_their_mean_size": 3.7}, "LDA against r²SCAN+rVV10": {"on_each_member's_sign": {"agree": 3, "disagree": 0}, "on_each_pair's_order": {"agree": 3, "disagree": 0}, "mean_difference": 1.9, "mean_absolute_difference_as_percent_of_the_mean_size": 1.5, "mean_absolute_difference_in_changes_between_members_as_percent_of_their_mean_size": 5.0}}}]}